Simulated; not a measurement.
{"series": "Ions by the loss of OMe2 from MMe3(OMe2), in the gas", "what_changes": "the central atom, M", "about": "These values are gathered from the members' own records, and the series may have further members that aren't given here. A pair of members is compared in the methods that have both. The methods disagree on it if two put it in opposite orders, each by more than any stated margin, and it's otherwise too close to tell if one is within that margin. Signs are counted likewise. A percentage is null where the mean size is within the margin. Agreement between methods doesn't show that they're right.", "quantities": [{"quantity": "the threshold at 0 K of dissociative ionisation, in eV", "methods_and_checks": ["A threshold is the least energy that an electron has to bring for the parts at rest, with no barrier or resonance calculated, and a negative one means that the step gives out energy. Single points in PySCF, in a triple-zeta basis with diffuse functions (quadruple zeta for CCSD(T)), on ωB97X-D3(BJ) structures, with a shared spin–orbit shift and, unless the value is vertical, zero-point energy. A member may never have been made. Each ion has the lowest form that any start reached. Other isomers weren't searched for, and may lie lower. The check that follows covers only the members that are marked as within it. On 16 measured thresholds of dissociative ionisation (of halomethanes, three hydrides and three carbonyls), ωB97M-V is off by a mean of 0.25 eV (2.1%), which passes the limit of 3% that was set beforehand, as do its trends."], "members": [{"member": "e⁻ + BMe3(OMe2) → BMe3⁺ + Me2O + 2 e⁻", "ωB97M-V": 9.97, "PBE0-D3(BJ)": 9.73, "r²SCAN-D4": 9.62, "B2GP-PLYP-D3(BJ)": 9.96, "CCSD(T)": 10.19}, {"member": "e⁻ + AlMe3(OMe2) → AlMe3⁺ + Me2O + 2 e⁻", "ωB97M-V": 9.73, "PBE0-D3(BJ)": 9.53, "r²SCAN-D4": 9.5, "B2GP-PLYP-D3(BJ)": 9.69, "CCSD(T)": 9.86}, {"member": "e⁻ + GaMe3(OMe2) → GaMe3⁺ + Me2O + 2 e⁻", "ωB97M-V": 9.11, "PBE0-D3(BJ)": 8.91, "r²SCAN-D4": 8.89, "B2GP-PLYP-D3(BJ)": 9.09, "CCSD(T)": 9.25}, {"member": "e⁻ + InMe3(OMe2) → InMe3⁺ + Me2O + 2 e⁻", "ωB97M-V": 8.6, "PBE0-D3(BJ)": 8.37, "r²SCAN-D4": 8.31, "B2GP-PLYP-D3(BJ)": 8.51, "CCSD(T)": 8.67}], "agreement": {"margin": 0.05, "all methods": {"on_each_member's_sign": {"agree": 4, "disagree": 0}, "on_each_pair's_order": {"agree": 6, "disagree": 0}}, "PBE0-D3(BJ) against ωB97M-V": {"on_each_member's_sign": {"agree": 4, "disagree": 0}, "on_each_pair's_order": {"agree": 6, "disagree": 0}, "mean_difference": -0.218, "mean_absolute_difference_as_percent_of_the_mean_size": 2.3, "mean_absolute_difference_in_changes_between_members_as_percent_of_their_mean_size": 3.2}, "r²SCAN-D4 against ωB97M-V": {"on_each_member's_sign": {"agree": 4, "disagree": 0}, "on_each_pair's_order": {"agree": 6, "disagree": 0}, "mean_difference": -0.272, "mean_absolute_difference_as_percent_of_the_mean_size": 2.9, "mean_absolute_difference_in_changes_between_members_as_percent_of_their_mean_size": 9.5}, "B2GP-PLYP-D3(BJ) against ωB97M-V": {"on_each_member's_sign": {"agree": 4, "disagree": 0}, "on_each_pair's_order": {"agree": 6, "disagree": 0}, "mean_difference": -0.04, "mean_absolute_difference_as_percent_of_the_mean_size": 0.4, "mean_absolute_difference_in_changes_between_members_as_percent_of_their_mean_size": 5.5}, "CCSD(T) against ωB97M-V": {"on_each_member's_sign": {"agree": 4, "disagree": 0}, "on_each_pair's_order": {"agree": 6, "disagree": 0}, "mean_difference": 0.14, "mean_absolute_difference_as_percent_of_the_mean_size": 1.5, "mean_absolute_difference_in_changes_between_members_as_percent_of_their_mean_size": 9.7}}}, {"quantity": "the threshold at 0 K of dissociative attachment, with the electron on what remains, in eV", "methods_and_checks": ["A threshold is the least energy that an electron has to bring for the parts at rest, with no barrier or resonance calculated, and a negative one means that the step gives out energy. Single points in PySCF, in a triple-zeta basis with diffuse functions (quadruple zeta for CCSD(T)), on ωB97X-D3(BJ) structures, with a shared spin–orbit shift and, unless the value is vertical, zero-point energy. A member may never have been made. Each ion has the lowest form that any start reached. Other isomers weren't searched for, and may lie lower. Thresholds of attachment aren't checked against measurements."], "members": [{"member": "e⁻ + AlMe3(OMe2) → AlMe3⁻ + Me2O", "ωB97M-V": 1.03, "PBE0-D3(BJ)": 0.78, "r²SCAN-D4": 0.78, "B2GP-PLYP-D3(BJ)": 0.96, "CCSD(T)": 0.91}, {"member": "e⁻ + GaMe3(OMe2) → GaMe3⁻ + Me2O", "ωB97M-V": 0.73, "PBE0-D3(BJ)": 0.6, "r²SCAN-D4": 0.58, "B2GP-PLYP-D3(BJ)": 0.75, "CCSD(T)": 0.7}, {"member": "e⁻ + InMe3(OMe2) → InMe3⁻ + Me2O", "ωB97M-V": 0.33, "PBE0-D3(BJ)": 0.23, "r²SCAN-D4": 0.19, "B2GP-PLYP-D3(BJ)": 0.35, "CCSD(T)": 0.3}], "agreement": {"margin": 0.05, "all methods": {"on_each_member's_sign": {"agree": 3, "disagree": 0}, "on_each_pair's_order": {"agree": 3, "disagree": 0}}, "PBE0-D3(BJ) against ωB97M-V": {"on_each_member's_sign": {"agree": 3, "disagree": 0}, "on_each_pair's_order": {"agree": 3, "disagree": 0}, "mean_difference": -0.16, "mean_absolute_difference_as_percent_of_the_mean_size": 23.0, "mean_absolute_difference_in_changes_between_members_as_percent_of_their_mean_size": 21.4}, "r²SCAN-D4 against ωB97M-V": {"on_each_member's_sign": {"agree": 3, "disagree": 0}, "on_each_pair's_order": {"agree": 3, "disagree": 0}, "mean_difference": -0.18, "mean_absolute_difference_as_percent_of_the_mean_size": 25.8, "mean_absolute_difference_in_changes_between_members_as_percent_of_their_mean_size": 15.7}, "B2GP-PLYP-D3(BJ) against ωB97M-V": {"on_each_member's_sign": {"agree": 3, "disagree": 0}, "on_each_pair's_order": {"agree": 3, "disagree": 0}, "mean_difference": -0.01, "mean_absolute_difference_as_percent_of_the_mean_size": 5.3, "mean_absolute_difference_in_changes_between_members_as_percent_of_their_mean_size": 12.9}, "CCSD(T) against ωB97M-V": {"on_each_member's_sign": {"agree": 3, "disagree": 0}, "on_each_pair's_order": {"agree": 3, "disagree": 0}, "mean_difference": -0.06, "mean_absolute_difference_as_percent_of_the_mean_size": 8.6, "mean_absolute_difference_in_changes_between_members_as_percent_of_their_mean_size": 12.9}}}]}